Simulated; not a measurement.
{"formula": "C8H16CuIN4S2", "space_group": "C2/c", "property": "spin–orbit splittings at the band edges", "method": {"name": "r²SCAN with spin–orbit coupling", "program": "dft", "known_error": "In our tests on 11 semiconductors with no atom heavier than tellurium, r²SCAN's split-off energies were typically 5% under the measured ones (in Carrier and Wei, arXiv:cond-mat/0403409), while its gaps are usually too narrow, and its spin splittings have had only one test against measurement (Sakano et al., arXiv:1205.3005)."}, "notes": ["The bands, and so the gap, were made self-consistent with spin–orbit coupling, with no atom moved.", "The crystal has an inversion, which with time reversal keeps every level twofold, so no band's spins are split.", "Coordinates of k are in the reciprocal axes of the conventional cell.", "The remaining notes are on the crystal's structure and ground state.", "r²SCAN binds monovalent Cu in halides too weakly against divalent Cu and the metal, by 0.3 to 0.5 eV for each Cu atom in our tests against measurement. So it makes the real CuCl, CuBr and CuI unstable, and halides with less Cu too stable.", "r²SCAN+rVV10 puts Cu's and Ag's filled d levels too high, so such a compound's gap is typically 0.6 to 1.1 eV too narrow, and can close."], "values": {"r²SCAN_gap_without_the_coupling_eV": 3.28, "r²SCAN_gap_with_the_coupling_eV": 3.25, "valence_top_at": "near k = (0.02, 0.48, 0.02)", "conduction_bottom_at": "zone-boundary point k = (0.5, 0.5, 0)", "valence_spin_splitting_meV": 0, "valence_spin_splitting_coefficient_α_eV_Å": 0, "conduction_spin_splitting_meV": 0, "conduction_spin_splitting_coefficient_α_eV_Å": 0}, "structure": {"cell": {"a": 13.69, "b": 7.199, "c": 14.495, "beta": 108.79}, "sites": [["N", "8f", 0.0965, 0.2066, 0.4872], ["N", "8f", 0.1747, 0.4498, 0.5699], ["H", "8f", 0.0701, 0.1311, 0.4248], ["H", "8f", 0.1133, 0.0356, 0.6101], ["H", "8f", 0.1424, 0.3202, 0.1432], ["H", "8f", 0.1465, 0.3277, 0.6905], ["H", "8f", 0.1709, 0.2718, 0.0342], ["H", "8f", 0.2248, 0.0512, 0.5726], ["H", "8f", 0.2249, 0.2007, 0.313], ["H", "8f", 0.2276, 0.1631, 0.8586], ["Cu", "4e", 0, 0.3637, 0.25], ["C", "8f", 0.1132, 0.3889, 0.483], ["C", "8f", 0.159, 0.1277, 0.5805], ["C", "8f", 0.1913, 0.3584, 0.0992], ["C", "8f", 0.1935, 0.3023, 0.6431], ["S", "8f", 0.0662, 0.4719, 0.883], ["I", "4e", 0, 0.0087, 0.25]], "relaxed_in": "r²SCAN+rVV10", "starting_structure": "a measured one from the Crystallography Open Database"}, "ground_state": {"method": "r²SCAN+rVV10", "program": "dft", "energy_above_hull_meV_per_atom": 149, "magnetic_order": "none"}, "notes_on_the_results": {"notes": ["Without the coupling, neither edge is a threefold level that lies clear of the other bands, so no split-off energy is given."]}, "run_times": {"this_property": ["r²SCAN single point, 2 runs (64 atoms): 9 s (15 k-points) and 28 s (64 k-points) on 16 vCPUs (Intel Xeon).", "r²SCAN single point with band energies, 3 runs (64 atoms, 15 k-points): from 24 s (bands at 17 k-points) to 53 s (bands at 45 k-points) on 16 vCPUs (Intel Xeon), summing to 1.9 min.", "r²SCAN+SOC single point with band energies (64 atoms, 15 k-points, with a search for the band edges over many further k-points): 47 s on 16 vCPUs (Intel Xeon).", "Together these used 53 vCPU-minutes."]}}